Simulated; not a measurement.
{"material": "amorphous BTaO₄ on GaN", "family": "amorphous insulators on GaN and silicon carbide", "design": {"channel": "GaN", "host": "Ta", "guest": "B", "share": 0.5, "nitrogen": 0}, "what": "one cell of amorphous BTaO₄", "formula": "Ta18B18O72", "method": "Quenched from the melt with the learned potential PET-MAD, which also gave the vibrations, and relaxed with its cell in r²SCAN (our DFT code). The gap with vibrations is from one snapshot, so its difference from the gap at rest is noisy. A gap is at Γ. It passes over one filled level for every 20 anions, and up to as many empty ones that are spread over fewer than ten atoms. The optical permittivity is from r²SCAN in VASP.", "check_against_measurements": {"summary": "Barriers for holes were compared with 18 photoemission values from three groups, mostly of simple oxides on GaN. A change of insulator within one group's values was 0.63 eV off, against 1.03 eV for predicting no change, but among the metal oxides alone it was hardly better than predicting no change. Barriers for electrons failed the same check (1.6 eV off, no better than no change), and oxynitrides, the interface's own dipole and the other properties are unchecked.", "properties": {"barrier for holes": {"bar": "missed, with an error in a change of 0.63 eV, where 0.5 was allowed and predicting no change gives 1.03", "least_change_taken_as_resolved": "0.65 eV"}}, "failed": {"barrier for electrons": "an error in a change of 1.63 eV, against a bar of 0.50 and 1.60 for predicting no change"}}, "known_limit": "Against 12 measured cases on GaN and SiC, ten of this method's conduction edges were within about 0.8 eV, as often high as low. MgO's was about 3 eV too low, and that of an oxide of Al and Ti 1.5 eV too high. So a change in the barrier for electrons between insulators was no better than predicting none.", "caveats": ["By our own rule, a cell is partly crystallised if its cations' strongest Bragg peak is over half a perfect crystal's. Glassy ones have 0.15 to 0.4 of it, and some lie between.", "The hybrid's gaps of these glasses can miss those of real films by about 2 eV either way. Silica's is 9.9 eV against a measured 8.9 (Afanas'ev and Stesmans, 2000), and MgO's barriers on GaN are 2.3 eV for holes and 0.1 for electrons, against a measured 1.2 and 2.8 (Supardan and colleagues, 2019)."], "quench_ps": 13.8, "partly_crystallised": false, "density_g_cm3": 5.007, "optical_permittivity_zz": 3.189, "gap_ev": {"r2scan": 4.204, "hse06": 5.322, "dielectric_dependent_pbe0": 6.702, "dielectric_dependent_pbe0_with_vibrations": 6.071}, "cations": {"B": {"anions_around": 3.0, "median_bond_angstrom": 1.368}, "Ta": {"anions_around": 5.556, "median_bond_angstrom": 1.948}}, "largest_force_left_ev_angstrom": 0.022, "structure_from_learned_potential": {"lattice_angstrom": [[11.677, 0.0, 0.0], [0.0, 11.677, 0.0], [0.0, 0.0, 11.677]], "sites_fractional": [["B", 0.628, 0.6016, 0.3253], ["O", 0.6207, 0.9181, 0.5301], ["O", 0.0561, 0.6079, 0.9873], ["B", 0.6722, 0.4464, 0.988], ["O", 0.4831, 0.569, 0.5203], ["O", 0.2179, 0.2911, 0.6612], ["O", 0.7301, 0.856, 0.8859], ["Ta", 0.5571, 0.4706, 0.6247], ["O", 0.6581, 0.3383, 0.7294], ["O", 0.0784, 0.1067, 0.4018], ["O", 0.4689, 0.9235, 0.3945], ["O", 0.6737, 0.0293, 0.2353], ["O", 0.5, 0.5597, 0.7509], ["O", 0.4069, 0.6587, 0.8961], ["Ta", 0.7943, 0.9278, 0.2379], ["B", 0.3404, 0.9835, 0.803], ["Ta", 0.1928, 0.7258, 0.2563], ["O", 0.3208, 0.3165, 0.857], ["B", 0.8272, 0.6871, 0.1135], ["Ta", 0.8502, 0.1462, 0.692], ["O", 0.9873, 0.838, 0.9419], ["B", 0.9974, 0.4933, 0.5803], ["Ta", 0.8614, 0.933, 0.9344], ["O", 0.5221, 0.2921, 0.1203], ["O", 0.2482, 0.2439, 0.3831], ["O", 0.7057, 0.5465, 0.6816], ["O", 0.7438, 0.6152, 0.3244], ["Ta", 0.7972, 0.3322, 0.4454], ["O", 0.6948, 0.1356, 0.7484], ["O", 0.6684, 0.4147, 0.5039], ["O", 0.9594, 0.3027, 0.4253], ["O", 0.1132, 0.8139, 0.1356], ["B", 0.4823, 0.9666, 0.9773], ["B", 0.2293, 0.38, 0.8908], ["O", 0.2445, 0.674, 0.4182], ["Ta", 0.1204, 0.7198, 0.5039], ["O", 0.8185, 0.9714, 0.5311], ["O", 0.7329, 0.2648, 0.3118], ["O", 0.7877, 0.2118, 0.5502], ["Ta", 0.2115, 0.4129, 0.1669], ["B", 0.504, 0.6743, 0.4764], ["O", 0.7271, 0.2015, 0.0974], ["B", 0.8241, 0.5519, 0.2683], ["Ta", 0.5099, 0.4568, 0.1341], ["Ta", 0.3603, 0.1399, 0.4056], ["Ta", 0.0804, 0.2568, 0.3221], ["O", 0.088, 0.4353, 0.6187], ["B", 0.3776, 0.6585, 0.0081], ["O", 0.2147, 0.418, 0.0018], ["O", 0.9495, 0.2262, 0.2151], ["Ta", 0.1269, 0.7511, 0.9867], ["Ta", 0.5783, 0.1485, 0.1643], ["B", 0.1498, 0.3767, 0.6979], ["O", 0.822, 0.6579, 1.0], ["Ta", 0.9156, 0.5263, 0.9683], ["O", 0.0651, 0.8778, 0.5195], ["O", 0.9287, 0.5178, 0.8088], ["O", 0.3942, 0.1508, 0.5579], ["O", 0.4469, 0.3582, 0.6331], ["O", 0.061, 0.7474, 0.3456], ["O", 0.74, 0.8618, 0.3777], ["O", 0.7007, 0.4347, 0.103], ["O", 0.8868, 0.448, 0.5837], ["O", 0.3092, 0.0863, 0.7624], ["O", 0.3213, 0.888, 0.7363], ["O", 0.4841, 0.1576, 0.3006], ["O", 0.2896, 0.9986, 0.3624], ["O", 0.8862, 0.2844, 0.7535], ["O", 0.7584, 0.452, 0.908], ["O", 0.1167, 0.4162, 0.3055], ["Ta", 0.363, 0.2345, 0.7165], ["O", 0.3895, 0.9794, 0.9103], ["O", 0.7844, 0.7848, 0.1541], ["O", 0.1901, 0.5834, 0.1905], ["O", 0.0143, 0.6022, 0.5379], ["O", 0.8451, 0.4415, 0.2941], ["O", 0.5749, 0.513, 0.27], ["O", 0.2036, 0.7479, 0.6431], ["O", 0.1793, 0.7886, 0.8389], ["O", 0.3306, 0.821, 0.2737], ["O", 0.89, 0.0427, 0.8242], ["O", 0.9178, 0.9822, 0.3192], ["O", 0.9831, 0.0917, 0.6127], ["O", 0.365, 0.412, 0.204], ["O", 0.8818, 0.6031, 0.1781], ["O", 0.2818, 0.72, 0.037], ["B", 0.2367, 0.8076, 0.7382], ["B", 0.7273, 0.9179, 0.4808], ["O", 0.1656, 0.2582, 0.173], ["O", 0.8476, 0.9892, 0.0801], ["O", 0.508, 0.0495, 0.0594], ["O", 0.9224, 0.3942, 0.0569], ["B", 0.5041, 0.6392, 0.8335], ["O", 0.434, 0.5977, 0.0905], ["B", 0.5237, 0.8709, 0.4839], ["B", 0.6217, 0.8103, 0.9007], ["Ta", 0.8221, 0.3077, 0.1707], ["B", 0.6208, 0.2254, 0.7553], ["O", 0.5653, 0.6847, 0.3771], ["O", 0.5601, 0.4627, 0.9696], ["O", 0.4768, 0.7734, 0.5318], ["O", 0.1471, 0.4111, 0.8111], ["B", 0.3623, 0.9079, 0.3426], ["O", 0.599, 0.7093, 0.8491], ["O", 0.5491, 0.8707, 0.9704], ["Ta", 0.982, 0.0047, 0.4755], ["Ta", 0.8022, 0.4376, 0.7357], ["O", 0.512, 0.2063, 0.7856]]}, "structure_after_r2scan": {"lattice_angstrom": [[11.772, -0.2, -0.144], [-0.2, 11.809, -0.377], [-0.144, -0.377, 10.999]], "sites_fractional": [["B", 0.6615, 0.6032, 0.3579], ["O", 0.6145, 0.9216, 0.5742], ["O", 0.066, 0.6179, 0.9817], ["B", 0.6749, 0.4605, 0.9929], ["O", 0.4808, 0.5661, 0.5154], ["O", 0.2102, 0.2912, 0.6494], ["O", 0.7426, 0.8349, 0.8496], ["Ta", 0.55, 0.462, 0.6158], ["O", 0.6482, 0.3445, 0.7305], ["O", 0.0894, 0.092, 0.3962], ["O", 0.4666, 0.9278, 0.4244], ["O", 0.6611, 0.0204, 0.2073], ["O", 0.493, 0.5448, 0.7561], ["O", 0.4038, 0.6495, 0.9135], ["Ta", 0.7743, 0.9263, 0.2437], ["B", 0.3434, 0.9968, 0.7783], ["Ta", 0.2037, 0.7201, 0.2543], ["O", 0.32, 0.3385, 0.8564], ["B", 0.8295, 0.6874, 0.1286], ["Ta", 0.8355, 0.1414, 0.6978], ["O", 0.0077, 0.8402, 0.9092], ["B", 0.9908, 0.4852, 0.5657], ["Ta", 0.8699, 0.9152, 0.9186], ["O", 0.5273, 0.2984, 0.1177], ["O", 0.2537, 0.2271, 0.3655], ["O", 0.7005, 0.5442, 0.67], ["O", 0.7765, 0.5986, 0.3579], ["Ta", 0.7909, 0.3158, 0.4351], ["O", 0.6823, 0.1468, 0.7554], ["O", 0.6599, 0.3958, 0.4907], ["O", 0.9489, 0.2666, 0.4131], ["O", 0.1289, 0.8271, 0.1379], ["B", 0.5071, 0.9777, 0.943], ["B", 0.225, 0.3914, 0.8922], ["O", 0.2318, 0.6952, 0.4323], ["Ta", 0.0928, 0.725, 0.4994], ["O", 0.8097, 0.9906, 0.5677], ["O", 0.7252, 0.2519, 0.2804], ["O", 0.7737, 0.2055, 0.5439], ["Ta", 0.2176, 0.405, 0.1821], ["B", 0.5199, 0.673, 0.4968], ["O", 0.7283, 0.1974, 0.0571], ["B", 0.8375, 0.5363, 0.2764], ["Ta", 0.5146, 0.46, 0.1485], ["Ta", 0.3651, 0.1312, 0.3942], ["Ta", 0.0794, 0.2381, 0.3125], ["O", 0.0795, 0.4303, 0.6061], ["B", 0.3718, 0.6468, 0.0304], ["O", 0.2131, 0.4274, 0.0121], ["O", 0.9491, 0.2167, 0.1875], ["Ta", 0.1357, 0.7641, 0.981], ["Ta", 0.589, 0.1596, 0.1535], ["B", 0.1429, 0.3758, 0.6879], ["O", 0.8467, 0.6845, 0.0066], ["Ta", 0.9234, 0.5389, 0.9698], ["O", 0.0319, 0.8801, 0.5223], ["O", 0.9261, 0.5262, 0.8], ["O", 0.3823, 0.1368, 0.5602], ["O", 0.4391, 0.3478, 0.613], ["O", 0.058, 0.7454, 0.3284], ["O", 0.7168, 0.891, 0.3969], ["O", 0.7065, 0.4286, 0.1056], ["O", 0.8797, 0.4362, 0.5671], ["O", 0.3035, 0.1023, 0.7836], ["O", 0.2905, 0.9162, 0.6957], ["O", 0.4935, 0.157, 0.2968], ["O", 0.302, 0.9871, 0.3333], ["O", 0.8671, 0.2895, 0.7574], ["O", 0.757, 0.4782, 0.9086], ["O", 0.1203, 0.3946, 0.3264], ["Ta", 0.3546, 0.2398, 0.7143], ["O", 0.4333, 0.963, 0.8463], ["O", 0.7721, 0.7652, 0.192], ["O", 0.1842, 0.5679, 0.214], ["O", 0.0035, 0.5915, 0.5229], ["O", 0.8566, 0.4257, 0.2894], ["O", 0.5927, 0.5303, 0.2841], ["O", 0.1629, 0.7563, 0.6593], ["O", 0.231, 0.8138, 0.859], ["O", 0.3524, 0.7988, 0.2838], ["O", 0.879, 0.0445, 0.8323], ["O", 0.8911, 0.006, 0.3296], ["O", 0.9831, 0.1176, 0.6225], ["O", 0.372, 0.4072, 0.2203], ["O", 0.8777, 0.5905, 0.1757], ["O", 0.2758, 0.7034, 0.0644], ["B", 0.2292, 0.8272, 0.7352], ["B", 0.7143, 0.9358, 0.5143], ["O", 0.1598, 0.2535, 0.1568], ["O", 0.8489, 0.9504, 0.0792], ["O", 0.5088, 0.0674, 0.0298], ["O", 0.9268, 0.3977, 0.0389], ["B", 0.4972, 0.6297, 0.8442], ["O", 0.4281, 0.5914, 0.1163], ["B", 0.5195, 0.8723, 0.5143], ["B", 0.6321, 0.81, 0.8847], ["Ta", 0.8299, 0.3019, 0.1408], ["B", 0.6106, 0.2349, 0.7599], ["O", 0.6157, 0.6857, 0.4302], ["O", 0.564, 0.4836, 0.98], ["O", 0.4744, 0.7694, 0.5457], ["O", 0.14, 0.4139, 0.8096], ["B", 0.3733, 0.8986, 0.347], ["O", 0.5897, 0.7054, 0.8525], ["O", 0.5839, 0.894, 0.9567], ["Ta", 0.9791, 0.019, 0.4823], ["Ta", 0.7948, 0.4394, 0.7287], ["O", 0.5027, 0.2194, 0.79]]}, "run_times": ["r²SCAN and HSE06 on the channel's crystal in our DFT code (4 atoms): 11 s on 16 vCPUs (Intel Xeon).", "melt, quench and vibrations of the glass with PET-MAD, 6 runs (108 atoms): 2,777 to 2,928 s each on 4 vCPUs (AMD EPYC).", "r²SCAN relaxation of the glass in our DFT code, 6 runs (108 atoms): 196 to 463 s each on 16 vCPUs (AMD EPYC).", "levels of the glass in our DFT code, once with HSE06 and twice with dielectric-dependent PBE0, 6 runs (108 atoms): 207 to 938 s each on 16 vCPUs (AMD EPYC).", "melt and quench of the insulator on the channel with PET-MAD, 10 runs (291 atoms): 809 to 2,109 s each on 16 vCPUs (AMD EPYC, Intel Xeon).", "r²SCAN relaxation of the stack in our DFT code, 10 runs (381 atoms): 459 to 954 s each on 16 vCPUs (AMD EPYC, Intel Xeon)."]}